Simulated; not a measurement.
{"formula": "RbTb(SeO4)2", "space_group": "P-3", "property": "refractive index and optical absorption", "method": {"name": "r²SCAN by independent particles, moved to HSE06's gap, without excitons, local fields, phonons or spin–orbit coupling", "program": "our DFT code", "known_error": "We have no test with 4f electrons held in the core, and in our tests on 54 other crystals with direct gaps over 1.2 eV, it missed the refractive index measured below the gap by 3% on average."}, "notes": ["The 4f electrons of Tb are held in the core, so every transition from or to them is missing, and the real crystal can absorb light below these onsets.", "The onsets share the error of HSE06's gap. In our tests on 19 crystals other than halides to which it gave over 6 eV, HSE06 missed the measured gap, mostly an edge of absorption, by 0.65 eV on average, and was usually too narrow.", "The remaining notes are on the crystal's structure and ground state.", "Tb is calculated as trivalent, with its 4f electrons held in the core, so their moment and levels are left out. Its PAW file is pslibrary's, regenerated with an added f projector that was set by agreement with VASP.", "Tb's filled 4f level can really lie above the anions' bands, and narrow the gap greatly.", "The gap in r²SCAN is usually too narrow, unless a real 4f level lies inside it."], "structure": {"cell": {"a": 5.425, "c": 8.448}, "sites": [["Rb", "1a", 0, 0, 0], ["Tb", "1b", 0, 0, 0.5], ["Se", "2d", "1/3", "2/3", 0.265], ["O", "2d", "1/3", "2/3", 0.0741], ["O", "6g", 0.0803, 0.3583, 0.3342]], "relaxed_in": "r²SCAN", "starting_structure": "a calculated one from the Alexandria database"}, "values": {"refractive_index_at_long_wavelengths": 1.62, "electronic_permittivity": 2.62, "refractive_index_at_589_nm": 1.64, "refractive_index_at_589_nm_by_polarisation": {"across c": 1.63, "along c": 1.65}, "birefringence_at_long_wavelengths": 0.027, "birefringence_at_589_nm": 0.028, "abbe_number": 55, "onset_of_direct_absorption_at_1_per_μm_eV": 6.69, "onset_above_band_gap_eV": 0.53, "onset_of_direct_absorption_at_10_per_μm_eV": 7.19, "direct_absorption_at_589_nm_per_μm": 0, "efficiency_of_an_ideal_solar_cell_0.5_μm_thick_by_direct_absorption_percent": 0.0}, "ground_state": {"method": "r²SCAN", "program": "our DFT code", "energy_above_hull_meV_per_atom": 0, "magnetic_order_without_4f_moments": "none"}, "notes_on_the_results": {"notes": ["Every transition is moved up by 1.27 eV, which makes the least direct gap 6.15 eV, as in HSE06. That is also its band gap.", "The transition across r²SCAN's least direct gap, at Γ, is weak: its Kane energy 2|p|²/m is 0.03 eV, as a mean over polarisations (0.04 across c and 0.00 along c). That is summed over the 2 transitions within about 0.03 eV of the lowest. The first transition at that point whose mean Kane energy is 1 eV or more lies 1.00 eV higher.", "Direct absorption that is under 1 per μm, but can still matter in a thick piece, begins at the least direct gap of 6.15 eV.", "The polarisations' onsets lie close together: their spread, from where one reaches 1 per μm to where all do, is 0.01 eV.", "Up to 13 eV, the mean ε₂, smoothed by 0.1 eV, has peaks of 2.7 at 8.8 eV, 3.9 at 10.1 eV and 3.0 at 11.8 eV."]}, "run_times": {"this_property": ["Our DFT code, HSE06 single point with band energies (12 atoms, 24 k-points, bands at 1 k-point): 26 s on 16 vCPUs (Intel Xeon).", "Our DFT code, r²SCAN single point with independent-particle optics (12 atoms, 81 k-points, 99 bands, k·p interpolation between the k-points): 45 s on 4 vCPUs (Intel Xeon).", "Our DFT code, r²SCAN single point with independent-particle optics (12 atoms, 81 k-points, 1 k-point for the optics, 32 empty bands): 17 s on 4 vCPUs (Intel Xeon).", "Together these used 11 vCPU-minutes."]}}